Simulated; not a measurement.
{"step": "Al(CH3)2Cl2* + ScCl2* → Al(CH3)Cl2* + Sc(CH3)Cl2*", "face": "Al₃Sc(111)", "about": "Part of a network of reactions for the thermal atomic layer deposition of Al3Sc on itself. The slab was cut from the crystal at rev-vdW-DF2's lattice (a = 4.094 Å), and is 7.3 Å thick, with its lowest 50% of atoms held and Al and Sc outermost. In rev-vdW-DF2 it had the lowest surface energy of 9 endings of 5 low-index faces that aren't polar, each in its smallest cell, at chemical potentials midway between those of the film's equilibria with its two neighbouring solids. In rev-vdW-DF2's tests of this slab with Cl, CO and an adatom, a finer k-mesh than the energies' moved an energy of adsorption by up to 0.03 eV (2.3%), a wider cell (where the site was the same) by 0.04 eV (2.8%), and more held layers by 0.11 eV (7.6%), where the percentages are of those energies' mean size.", "method": "Plane-wave PAW DFT in our DFT code. rev-vdW-DF2 made the structures and vibrations, from starts that learned potentials proposed, and r²SCAN+rVV10, optB88-vdW and RPBE are single points on those structures. optB88-vdW is close kin to rev-vdW-DF2, so their agreement shows little, and RPBE has no dispersion, so it binds large fragments too weakly. A star marks what is adsorbed. Each fragment is alone in its cell on a clean face, where a film that grows is crowded and rough. Energies are electronic, with no zero-point energy unless they say so. The slab is Al48Sc16, with its lowest 32 atoms held, in a cell of 1.16 nm² by 27.5 Å, with a dipole correction. Its k-mesh is 2×2 shifted for structures and 3×3 shifted for energies, which are extrapolated from a Gaussian smearing of 0.2 eV. Each energy had a search for lower electronic states. rev-vdW-DF2's also tested for a magnet, and the other methods have spin only where it found one. Wavenumbers are with the slab held still, so by the reduced mass the stretch of a bond to one of its atoms is too low, by up to about half where that atom is much the lighter. Reactants and products are each at their lowest found, and apart, from runs that aren't among those timed here. Atoms count as bonded within 1.22 times the sum of their covalent radii plus 0.1 Å, and hollows of different stacking aren't told apart.", "search": "The learned potential PET-MAD began 36 scans and 80 guesses with the bonds half made, and refined the lowest. Another learned potential climbed from 32 copies of the lowest tops. DFT tried 5 of the lowest paths, and a lower one may exist. Moves between sites and conformers are taken to be faster than the step. One calculator jumped between all these structures, which is the likely cause of any warning on its trajectory's energy.", "known_errors": ["Against 15 barriers of small molecules on Ru, Rh, Ir and NiAl, derived from measurements (three are those of functionals that match molecular beams, one of them RPBE), the mean absolute error was 0.41 eV (46% of the mean size) in rev-vdW-DF2, 0.50 (55%) in r²SCAN+rVV10, 0.35 (39%) in optB88-vdW and 0.16 (18%) in RPBE. On average rev-vdW-DF2 put the 7 from the gas 0.56 eV (77%) too low, the 5 splittings on the surface 0.29 eV (31%) too low and the 3 recombinations 0.28 eV (22%) too high. In rev-vdW-DF2, 29 differences between them of over 0.2 eV (0.87 on average) were 58% off, and 86% had the right sign. So rev-vdW-DF2 missed our pass mark (0.2 eV and 25%, with differences under 50% off and 85% right in sign). RPBE met it. Trends between faces are barely tested. No measured case had a halogen, a precursor or a large ligand, or was on Mo or a silicide.", "In all 26 whole reactions that were checked against tabulated enthalpies (of metal halides, carbonyls and RuO₄), all four methods put the way from the gaseous precursor to the film too far uphill, by a mean 1.6 to 1.9 eV a molecule (47% to 57% of the mean size). Their spread doesn't show this error, and how it's shared among the steps is unknown.", "A random 162 steps were searched again on PET-MAD alone, about three times as hard and from another seed. In rev-vdW-DF2 its top was over 0.1 eV lower (about 14% of a typical barrier) in 24, and that much higher in 11. Only 10 of the lower ones were converged saddles that lead to the products, and those were at most 0.5 eV lower.", "As a test of the program alone, VASP made r²SCAN+rVV10 single points on the same structures for 1099 steps of smaller fragments without spin. Its barriers differed from our DFT code's by a mean 0.004 eV (0.6% of their mean size), and by at most 0.03."], "outcome": "The top is a saddle that was converged on DFT's forces, with a negative curvature along its mode. DFT relaxations from its two sides gave the structures before and after it. Those could stop at 0.05 eV/Å, so either may be a shelf and no true minimum. It's the highest point of a path of several stages, not all of which DFT followed.", "top_above_the_reactants_eV": {"optB88-vdW": 0.92, "RPBE": 0.88}, "reaction_energy_eV": {"rev-vdW-DF2": -0.36, "r²SCAN+rVV10": -0.42, "optB88-vdW": -0.3, "RPBE": -0.15, "range": "0.27 eV, 88% of their mean size (0.12 eV without RPBE)", "signs": "agree"}, "rates": {"about": "By transition-state theory, at kT/h over the highest in free energy of the top and the two sides, with no tunnelling, diffusion or count of equivalent paths. Where two fragments meet, a constant is per site, and is to be multiplied by both coverages. The adsorbate's atoms vibrate harmonically on a rigid slab, with imaginary modes and those under 50 cm⁻¹ raised to that, which understates the entropy of what is loosely bound.", "°C": [200, 300, 400], "forward": {"rev-vdW-DF2_zero_point_change_to_the_top_eV": -0.04, "rev-vdW-DF2_prefactor_over_the_top_at_300_°C_per_s": "9.4e+12", "log10_rate_constant_per_s": {"rev-vdW-DF2": [3.3, 5.1, 6.3], "r²SCAN+rVV10": [3.4, 5.1, 6.3], "optB88-vdW": [3.6, 5.2, 6.4], "RPBE": [3.9, 5.6, 6.7], "range": [0.6, 0.5, 0.4], "range_without_RPBE": [0.3, 0.1, 0.1]}}, "backward": {"rev-vdW-DF2_zero_point_change_to_the_top_eV": 0.01, "rev-vdW-DF2_prefactor_over_the_top_at_300_°C_per_s": "3.4e+13", "log10_rate_constant_per_s": {"rev-vdW-DF2": [-0.4, 2.0, 3.8], "r²SCAN+rVV10": [-1.0, 1.5, 3.3], "optB88-vdW": [0.4, 2.7, 4.4], "RPBE": [2.4, 4.4, 5.7], "range": [3.4, 2.9, 2.4], "range_without_RPBE": [1.4, 1.2, 1.1]}}}, "in_rev-vdW-DF2": {"apart": {"Al(CH3)2Cl2*": "Cl to 1 Sc (×2)", "ScCl2*": "Sc to 3 Al and 2 Sc; Cl to 1 Sc (×2)", "Al(CH3)Cl2*": "Al to 2 Al and 1 Sc; Cl to 1 Sc; Cl to 1 Al and 1 Sc", "Sc(CH3)Cl2*": "Sc to 3 Al and 1 Sc; C to 1 Sc; Cl to 1 Sc (×2)"}, "along_the_path": {"before": {"eV_against_the_top_on_the_structures_mesh": -1.28, "parting_Al1–C2_Å": 2.01, "forming_C2–Sc12_Å": 2.45, "bonded": "Cl to 1 Sc (×3); Sc to 3 Al and 2 Sc"}, "top": {"eV_against_the_top_on_the_structures_mesh": 0.0, "parting_Al1–C2_Å": 3.61, "forming_C2–Sc12_Å": 2.2, "bonded": "Cl to 1 Sc (×3); Sc to 3 Al"}, "after": {"eV_against_the_top_on_the_structures_mesh": -0.77, "parting_Al1–C2_Å": 4.76, "forming_C2–Sc12_Å": 2.16, "bonded": "Al to 1 Al and 1 Sc; Cl to 1 Sc (×3); Cl to 1 Al; Sc to 3 Al and 1 Sc"}}, "at_the_top": {"bonds_to_the_slab_Å": {"Cl10–Sc(s)": [2.75], "Sc12–Al(s)": [2.85, 3.06, 3.08], "Cl13–Sc(s)": [2.59], "Cl14–Sc(s)": [2.62]}, "own_bonds_Å": {"Al1–C6": 1.93, "Al1–Cl10": 2.15, "Al1–Cl11": 2.11, "C2–Sc12": 2.2, "Sc12–Cl13": 2.48, "Sc12–Cl14": 2.49}, "bader_charge_e": -0.48, "bader_charges_e": {"Al1": 2.27, "C2": -0.49, "C6": -0.75, "Cl10": -0.85, "Cl11": -0.83, "Sc12": 1.64, "Cl13": -0.73, "Cl14": -0.74}, "work_function_eV": {"clean": 4.43, "with_it": 4.18}, "d_band_centre_of_the_bonded_atoms_when_clean_eV": 1.95, "largest_move_of_a_slab_atom_Å": 0.35, "wavenumbers_cm-1": "76i 11 20 37 48 50 53 63 73 81 86 104 127 132 145 157 162 168 191 210 256 283 369 397 421 459 513 658 674 704 1018 1189 1365 1371 1396 1398 2893 2945 2967 3020 3020 3037", "structure_Å": "Al1 0.00 0.00 3.77; C2 -2.20 -2.85 3.94; H3 -2.16 -1.76 3.81; H4 -2.78 -3.06 4.86; H5 -1.19 -3.27 4.04; C6 1.14 0.57 5.22; H7 2.11 0.05 5.20; H8 0.67 0.38 6.19; H9 1.32 1.65 5.14; Cl10 0.67 -1.67 2.59; Cl11 -1.78 1.01 3.26; Sc12 -3.38 -3.67 2.27; Cl13 -5.52 -2.45 2.58; Cl14 -3.43 -6.14 2.60; Sc(s) 0.04 -1.72 -0.08; Al(s) -2.84 -1.74 -0.05; Al(s) -1.41 -4.22 -0.05; Al(s) -4.31 -4.22 -0.37; Sc(s) -5.74 -1.80 0.08; Sc(s) -2.93 -6.68 0.08"}}, "run_times": ["a search for a fragment's poses with the learned potential PET-MAD (75 atoms): 761 s on 16 vCPUs (AMD EPYC).", "a search for a step's saddles with the learned potential PET-MAD (78 atoms): 3,847 s on 16 vCPUs (AMD EPYC).", "rev-vdW-DF2 search for a saddle and its ends in our DFT code, with the learned potential PET-MAD choosing the steps (78 atoms): 2,493 s on 16 vCPUs (AMD EPYC).", "rev-vdW-DF2 relaxation of a slab in our DFT code (64 atoms): 17 s on 16 vCPUs (AMD EPYC).", "rev-vdW-DF2 single point on a slab in our DFT code, with a search for lower electronic states, 3 runs (64 to 78 atoms): 16 to 303 s each on 16 vCPUs (AMD EPYC).", "r²SCAN+rVV10 single point on a slab in our DFT code, with a search for lower electronic states, 2 runs (64 to 78 atoms): 69 to 87 s each on 16 vCPUs (AMD EPYC).", "optB88-vdW single point on a slab in our DFT code, with a search for lower electronic states, 2 runs (64 to 78 atoms): 23 to 52 s each on 16 vCPUs (AMD EPYC).", "RPBE single point on a slab in our DFT code, with a search for lower electronic states, 2 runs (64 to 78 atoms): 19 to 30 s each on 16 vCPUs (AMD EPYC).", "searches for saddles and their ends with a learned potential, and not DFT (78 atoms): 19 s on one shared H100.", "rev-vdW-DF2 force constants of an adsorbate by finite differences in our DFT code, 3 runs (78 atoms): 374 to 517 s each on 16 vCPUs (AMD EPYC)."]}